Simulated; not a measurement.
{"formula": "KV2SbO8", "space_group": "Pnma", "property": "refractive index and optical absorption", "method": {"name": "r²SCAN by independent particles, moved to HSE06's gap, without excitons, local fields, phonons or spin–orbit coupling", "program": "dft", "known_error": "In our tests on 54 crystals with direct gaps over 1.2 eV, it missed the refractive index measured below the gap by 3% on average, while Abbe numbers were about a quarter too high, and absorption near the edge was often only half the measured."}, "notes": ["If p, d or f levels of Sb form a band edge, spin–orbit coupling mixes them, which can brighten a weak or forbidden transition, though not one that parity forbids, and can shrink the spread between polarisations.", "The onsets share the error of HSE06's gap. In our tests on 35 oxides of early transition metals to which it gave over 4 eV, HSE06's gap was always wider than the measured one, mostly an edge of absorption, by 1.0 eV on average.", "Coordinates of k are in the reciprocal axes of the conventional cell.", "The remaining notes are on the crystal's structure and ground state.", "In a chromate or an alkali metal's vanadate, the gap in r²SCAN can be too wide, as four were by 15 to 23% in our tests."], "structure": {"cell": {"a": 14.799, "b": 5.548, "c": 8.6}, "sites": [["K", "4c", 0.118, 0.25, 0.0554], ["V", "4c", 0.2155, 0.25, 0.4845], ["V", "4c", 0.4753, 0.25, 0.791], ["Sb", "4c", 0.3792, 0.25, 0.1793], ["O", "4c", 0.1329, 0.25, 0.3653], ["O", "4c", 0.3175, 0.25, 0.3816], ["O", "4c", 0.3863, 0.25, 0.6849], ["O", "4c", 0.45, 0.25, 0.9861], ["O", "8d", 0.04, 0.5023, 0.7672], ["O", "8d", 0.2072, 0.5087, 0.6011]], "relaxed_in": "r²SCAN", "starting_structure": "a measured one from the Crystallography Open Database"}, "values": {"refractive_index_at_long_wavelengths": 1.91, "electronic_permittivity": 3.64, "refractive_index_at_589_nm": 1.96, "refractive_index_at_589_nm_by_polarisation": {"along a": 1.99, "along b": 1.91, "along c": 1.97}, "birefringence_at_long_wavelengths": 0.078, "birefringence_at_589_nm": 0.082, "abbe_number": 26, "onset_of_direct_absorption_at_1_per_μm_eV": 4.81, "onset_above_band_gap_eV": 0.23, "onset_of_direct_absorption_at_10_per_μm_eV": 5.05, "direct_absorption_at_589_nm_per_μm": 0, "efficiency_of_an_ideal_solar_cell_0.5_μm_thick_by_direct_absorption_percent": 0.0}, "ground_state": {"method": "r²SCAN", "program": "dft", "energy_above_hull_meV_per_atom": 0, "magnetic_order": "none"}, "notes_on_the_results": {"notes": ["Every transition is moved up by 1.17 eV, which makes the least direct gap 4.65 eV, as in HSE06. The band gap in HSE06 is 4.57 eV, and without phonons nothing is absorbed between the two.", "The transition across r²SCAN's least direct gap, at the zone-boundary point k = (0, 0.5, 0.5), is forbidden or nearly so: its Kane energy 2|p|²/m is under 0.01 eV. The first transition at that point whose mean Kane energy is 1 eV or more lies 1.12 eV higher.", "Some polarisation reaches 1 per μm at 4.78 eV, and at 4.94 eV all of them do, a spread of 0.17 eV. By axis, it is first reached at 4.78 eV along a, 4.94 eV along b and 4.78 eV along c.", "Up to 12 eV, the mean ε₂, smoothed by 0.1 eV, has peaks of 4.3 at 5.7 eV, 4.6 at 7.3 eV and 4.5 at 9.4 eV."]}, "run_times": {"this_property": ["HSE06 single point with band energies (48 atoms, 8 k-points, bands at 6 k-points): 49 s on 16 vCPUs (AMD EPYC).", "r²SCAN single point with independent-particle optics (48 atoms, 30 k-points, 384 bands, k·p interpolation between the k-points): 77 s on 16 vCPUs (AMD EPYC).", "r²SCAN single point with independent-particle optics (48 atoms, 30 k-points, 1 k-point for the optics, 116 empty bands): 37 s on 16 vCPUs (AMD EPYC).", "Together these used 43 vCPU-minutes."]}}